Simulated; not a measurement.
{"formula": "RbCrF5", "space_group": "Pmc2_1", "property": "orbital make-up of the electronic states", "method": {"name": "r²SCAN+U (U = 1 eV on Cr), with Löwdin's projections of the states", "program": "our DFT code", "known_error": "In our tests on eleven compounds of Cr to Ni, VASP's U, which acts on other orbitals than our DFT code's, gave the d states 1 to 9 points more of the valence edge, in one made the lowest empty state another band's, and moved the d states' centre up by up to 0.4 eV and the anion's p down by up to 0.6 in the five where those were compared, while another choice of orbitals often changes a share by 10 to 60% of itself."}, "notes": ["Our DFT code projects the states on free atoms' orbitals, made orthogonal by Löwdin's method, and our own script averages over energy, so counts and shares are approximate.", "A shell's centre is the mean energy of the middle 80% of its filled states, over all its element's atoms, and its marks are the means around their 10% and 90% points. Its count includes its share of the bonds, so a formally empty shell has one too.", "What a shell has below the lowest energy that is counted, as in the 2s bands of N, O and F, is left out, so its count can be short.", "Energies are from the valence-band top, and states are counted down to −12 eV, or −17 for Rb 4p. A shell may have gaps between its marks, so its centre is a mean and needn't be a level. Weight in a distant band can pull a mark far out, and the centre too.", "The U lowers the filled states of the shell that it acts on and raises the empty ones, so these figures depend on its size.", "The shares of the highest filled and the lowest empty state are means over any states that are degenerate with them. Those within 0.3 eV can differ, since a flatter band nearby can outweigh that state.", "The rest of the states lies in shells that aren't named, such as most elements' outer s, or in no orbital, as between the atoms. Most metals' empty p shells aren't projected on, so their neighbours' counts and shares take in part of that weight.", "These states are calculated without spin–orbit coupling, which would split Rb 4p.", "The remaining notes are on the crystal's structure and ground state.", "In our tests on five chlorides and bromides, the gap in r²SCAN with a U was up to 1.5 eV too narrow. We have tested no fluoride, whose gap may be several eV too narrow.", "r²SCAN+U can choose the wrong magnetic order, or give one to a crystal that really has none."], "caution": "The crystal's structure or ground state is in some doubt; see the notes after the results.", "values": {"filled_shells": {"Rb 4p": {"electrons_per_atom": 6.0, "centre_eV": -7.66, "lower_mark_eV": -7.7, "upper_mark_eV": -7.2}, "Cr 3d": {"electrons_per_atom": 3.7, "centre_eV": -3.37, "lower_mark_eV": -5.3, "upper_mark_eV": -0.1}, "F 2p": {"electrons_per_atom": 5.5, "centre_eV": -3.15, "lower_mark_eV": -5.0, "upper_mark_eV": -1.9}}, "shares_within_0.3_eV_of_the_valence_band_top_percent": {"Cr 3d": 54, "F 2p": 42, "the rest": 4}, "shares_within_0.3_eV_of_the_conduction_band_bottom_percent": {"Cr 3d": 67, "F 2p": 29, "the rest": 4}, "shares_of_the_highest_filled_state_percent": {"Cr 3d": 53, "F 2p": 43, "the rest": 4}, "shares_of_the_lowest_empty_state_percent": {"Cr 3d": 67, "F 2p": 28, "the rest": 5}}, "structure": {"cell": {"a": 5.605, "b": 7.697, "c": 9.975}, "sites": [["Rb", "2a", 0, 0.122, 0], ["Rb", "2b", 0.5, 0.3772, 0.3492], ["Cr", "2a", 0, 0.4188, 0.6496], ["Cr", "2b", 0.5, 0.1167, 0.7451], ["F", "2a", 0, 0.2388, 0.5401], ["F", "2a", 0, 0.4425, 0.293], ["F", "2b", 0.5, 0.1516, 0.5705], ["F", "2b", 0.5, 0.154, 0.9212], ["F", "4c", 0.2275, 0.4601, 0.0672], ["F", "4c", 0.248, 0.295, 0.7509], ["F", "4c", 0.274, 0.0462, 0.2488]], "relaxed_in": "r²SCAN+U (U = 1 eV on Cr)", "starting_structure": "a calculated one from the Materials Project"}, "ground_state": {"method": "r²SCAN+U", "program": "our DFT code", "energy_above_hull_meV_per_atom": 0, "magnetic_order": "antiferromagnetic"}, "notes_on_the_results": {"notes": ["The highest energy at which Rb 4p holds most of the states is −7.52 eV, and the next band begins 1.80 eV above that.", "The remaining notes are on the crystal's structure and ground state.", "The electrons with a U may settle in several states, and this is the lowest that a search found in this cell."]}, "run_times": {"this_property": ["Our DFT code, r²SCAN+U single point with density of states (28 atoms, 60 k-points, 480-point k-mesh for the density of states, spin-polarised): 5.0 min on 16 vCPUs (AMD EPYC)."]}}